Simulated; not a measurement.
{"formula": "C7H9NO", "space_group": "P2_1/c", "property": "refractive index and optical absorption", "method": {"name": "r²SCAN+rVV10 by independent particles, moved to HSE06's gap, without excitons, local fields, phonons or spin–orbit coupling", "program": "dft", "known_error": "In our tests on three crystals of molecules or rare-gas atoms the refractive index was 6 to 9% too high, partly because their relaxed cells are denser than the measured ones."}, "notes": ["Local fields, which are strong in a molecule or a molecular ion, would lower the index most along its bonds, and can halve the birefringence, though they hardly changed a carbonate's.", "The onsets rest on HSE06's gap, which is too narrow in such crystals, and leave out excitons, which lower a real edge and so take back much of that error, or reverse it. In our two tests, that gap lay 0.3 and 0.4 eV above the measured edge of absorption.", "The remaining notes are on the crystal's structure and ground state.", "In a crystal of molecules, the gap in r²SCAN+rVV10 was typically 35 to 45% narrower than by G₀W₀ in our tests."], "values": {"refractive_index_at_long_wavelengths": 1.73, "electronic_permittivity": 2.99, "refractive_index_at_589_nm": 1.77, "refractive_index_at_589_nm_by_polarisation": {"at 14° from a": 1.64, "along b": 1.77, "at 17° from c": 1.9}, "birefringence_at_long_wavelengths": 0.224, "birefringence_at_589_nm": 0.255, "abbe_number": 22, "onset_of_direct_absorption_at_1_per_μm_eV": 4.22, "onset_above_band_gap_eV": 0.17, "onset_of_direct_absorption_at_10_per_μm_eV": 4.45, "direct_absorption_at_589_nm_per_μm": 0, "efficiency_of_an_ideal_solar_cell_0.5_μm_thick_by_direct_absorption_percent": 0.0}, "structure": {"cell": {"a": 4.403, "b": 10.318, "c": 14.142, "beta": 92.68}, "sites": [["C", "4e", 0.0289, 0.1745, 0.4419], ["C", "4e", 0.0738, 0.6173, 0.2299], ["C", "4e", 0.1271, 0.697, 0.1531], ["C", "4e", 0.2172, 0.6385, 0.3186], ["C", "4e", 0.329, 0.6991, 0.6666], ["C", "4e", 0.4184, 0.742, 0.3304], ["C", "4e", 0.4726, 0.6768, 0.7548], ["H", "4e", -0.0334, 0.5071, 0.3906], ["H", "4e", 0.0872, 0.0379, 0.2793], ["H", "4e", 0.1348, 0.6565, 0.0037], ["H", "4e", 0.1619, 0.2593, 0.4647], ["H", "4e", 0.183, 0.0918, 0.4398], ["H", "4e", 0.2085, 0.5945, 0.4587], ["H", "4e", 0.3713, 0.096, 0.7356], ["H", "4e", 0.4454, 0.0596, 0.8971], ["H", "4e", 0.4657, 0.2412, 0.6013], ["O", "4e", 0.3736, 0.6198, 0.5909], ["N", "4e", 0.1731, 0.5517, 0.3942]], "relaxed_in": "r²SCAN+rVV10", "starting_structure": "a measured one from the Crystallography Open Database"}, "ground_state": {"method": "r²SCAN+rVV10", "program": "dft", "energy_above_hull_meV_per_atom": 129, "magnetic_order": "none"}, "notes_on_the_results": {"notes": ["Every transition is moved up by 0.80 eV, which makes the least direct gap 4.05 eV, as in HSE06. That is also its band gap.", "The transition across r²SCAN+rVV10's least direct gap, at Γ, is forbidden or nearly so: its Kane energy 2|p|²/m is under 0.01 eV. The first transition at that point whose mean Kane energy is 1 eV or more lies 0.56 eV higher.", "Some polarisation reaches 1 per μm at 4.21 eV, and at 4.57 eV all of them do, a spread of 0.36 eV. The first polarisation lies at 28° from a and the last at 38° from c, 77° apart.", "Up to 11 eV, the mean ε₂, smoothed by 0.1 eV, has peaks of 2.8 at 5.1 eV, 4.2 at 5.9 eV, 3.5 at 6.6 eV and 0.73 at 7.4 eV."]}, "run_times": {"this_property": ["HSE06 single point with band energies (72 atoms, 10 k-points, bands at 6 k-points): 40 s on 16 vCPUs (Intel Xeon).", "r²SCAN+rVV10 single point with independent-particle optics (72 atoms, 36 k-points, 18-point k-mesh for the optics, 259 bands, k·p interpolation between the k-points): 60 s on 16 vCPUs (Intel Xeon).", "r²SCAN+rVV10 single point with independent-particle optics (72 atoms, 36 k-points, 1 k-point for the optics, 98 empty bands): 53 s on 16 vCPUs (Intel Xeon).", "Together these used 41 vCPU-minutes."]}}